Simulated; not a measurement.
{"formula": "Y2ScAuO", "space_group": "P4/mmm", "property": "relaxed structure and formation energy", "method": {"name": "r²SCAN", "program": "our DFT code", "known_error": "On compounds other than oxides and halides in our tests, it missed measured formation enthalpies by 0.06 eV per atom and volumes by 1.6% on average. Its competing phases and elements may have used any of our builds. Put on one zero, their energies agreed within 0.13 meV per atom in nine of ten, but about one magnetic run in fifty ended in another state."}, "notes": ["A learned potential took the relaxation's first steps, and DFT finished it. No distortion of lower symmetry was looked for, except any that an order of spins or orbitals brings, so the crystal may be unstable against one.", "The values with spin–orbit coupling rest on a further run, with no atom moved and the spins started along c. All the others leave it out. In our tests on six compounds, our DFT code and VASP differed by 0.01 eV per atom on average in the coupling's effect on the formation energy.", "The hull is built from a list of measured and predicted phases of these elements, in the same method. Most of those were relaxed by a learned potential and then loosely by DFT, which in a few left the potential's cell as it was.", "In our tests the cohesive energies of 22 transition metals missed by 0.4 eV per atom on average, and a compound carries its elements' errors in proportion.", "The states at the Fermi level are averaged over about 0.1 eV.", "The formation energy is relative to hcp Y (ferromagnetic in r²SCAN, unlike the real metal; the moments lower that metal by about 40 meV per Y atom), hcp Sc (ferromagnetic in r²SCAN, unlike the real metal; the moments lower that metal by about 40 meV per Sc atom), fcc Au and O₂ molecules.", "Our list of phases has no other structure of this formula, so none was compared."], "caution": "Some of these results are doubtful; see the notes after them.", "structure": {"cell": {"a": 4.719, "c": 4.343}, "sites": [["Y", "2e", 0, 0.5, 0.5], ["Sc", "1a", 0, 0, 0], ["Au", "1c", 0.5, 0.5, 0], ["O", "1b", 0, 0, 0.5]], "relaxed_in": "r²SCAN", "before_relaxation": {"source": "a calculated one from the Alexandria database", "space_group": "P4/mmm", "cell": {"a": 4.778, "c": 4.332}, "sites": [["Y", "2e", 0, 0.5, 0.5], ["Sc", "1a", 0, 0, 0], ["Au", "1c", 0.5, 0.5, 0], ["O", "1b", 0, 0, 0.5]]}}, "values": {"formation_energy_eV_per_atom": -1.633, "energy_above_hull_meV_per_atom": 107, "cohesive_energy_eV_per_atom": 5.34, "band_gap_eV": 0.0, "states_at_fermi_level_per_eV_per_atom": 0.81, "unenhanced_sommerfeld_coefficient_mJ_per_K2_per_mol_of_atoms": 1.91, "density_g_per_cm3": 7.48, "volume_Å3_per_atom": 19.35, "magnetic_order": "ferromagnetic", "kind_of_order_is_decided_in_this_method": false, "net_moment_μB_per_formula_unit": 0.28, "formation_energy_with_spin_orbit_eV_per_atom": -1.652, "band_gap_with_spin_orbit_eV": 0.0, "states_at_fermi_level_with_spin_orbit_per_eV_per_atom": 0.84, "dimensions_of_bonding": 3, "is_polar": false, "nearest_neighbours_Å": {"Sc–O": 2.17, "Y–O": 2.36, "Y–Au": 3.21}, "neighbours": {"Y": "2 O at 2.36 Å (180° apart), 4 Sc at 3.21 Å, 4 Au at 3.21 Å and 4 Y at 3.34 Å", "Sc": "2 O at 2.17 Å (180° apart), 8 Y at 3.21 Å and 4 Au at 3.34 Å", "Au": "8 Y at 3.21 Å and 4 Sc at 3.34 Å [cuboctahedron]", "O": "2 Sc at 2.17 Å and 4 Y at 2.36 Å [OSc₂Y₄ octahedron]"}, "lowest_mixture_of_other_formulas": [{"formula": "Y2Au", "space_group": "Pnma", "share_of_atoms": 0.4, "formation_energy_eV_per_atom": -0.709, "structure_is_from": "the Materials Project"}, {"formula": "Sc3AuO", "space_group": "I4/mcm", "share_of_atoms": 0.333, "formation_energy_eV_per_atom": -1.787, "structure_is_from": "OQMD"}, {"formula": "Y2O3", "space_group": "Ia-3", "share_of_atoms": 0.222, "formation_energy_eV_per_atom": -3.871, "structure_is_from": "the Materials Project"}, {"formula": "Y", "share_of_atoms": 0.044}], "energy_above_that_mixture_meV_per_atom": 107}, "notes_on_the_results": {"notes": ["Its moments are too faint for the states to be ranked, so the kind of order isn't decided.", "DFT often gives a metal weak moments that the real one lacks, so this one's may not be real."]}, "run_times": {"relaxation_and_ground_state": ["The learned potential PET-MAD, first guess at the structure, which DFT may not use (5 atoms): 10 s on 4 vCPUs (AMD EPYC).", "Our DFT code, r²SCAN single point, 11 runs: from 8 s (5 atoms, 320 k-points, light settings) to 45 s (10 atoms, 196 k-points, spin-polarised, light settings) on 4 vCPUs (Intel Xeon), summing to 3.4 min.", "Our DFT code, r²SCAN single point (10 atoms, 192 k-points, spin-polarised, light settings): 6 s on 16 vCPUs (AMD EPYC).", "Our DFT code, r²SCAN relaxation, 2 runs (5 atoms, 384 k-points, spin-polarised, 6 steps): 34 to 35 s each on 4 vCPUs (Intel Xeon).", "Our DFT code, r²SCAN relaxation (5 atoms, 896 k-points, spin-polarised, 4 steps): 30 s on 16 vCPUs (Intel Xeon).", "Our DFT code, r²SCAN single point with band energies (5 atoms, 896 k-points, bands at 201 k-points, spin-polarised): 7 s on 16 vCPUs (AMD EPYC).", "Our DFT code, r²SCAN single point with density of states (5 atoms, 250 k-points, 2,000-point k-mesh for the density of states, spin-polarised): 30 s on 4 vCPUs (Intel Xeon).", "Our DFT code, r²SCAN+SOC single point with density of states (5 atoms, 250 k-points, 2,000-point k-mesh for the density of states): 20 s on 16 vCPUs (Intel Xeon).", "Together these used 38 vCPU-minutes."]}}